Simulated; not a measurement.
{"formula": "SrYbSi4N7", "space_group": "P6_3mc", "property": "Bader charges", "method": {"name": "r²SCAN, with Bader's analysis of the density", "program": "our DFT code", "known_error": "In our tests on over 100 crystals, our DFT code's and VASP's mean charges of an element differed by 0.01 e in the median, and by about 0.3 e at most, in perchlorates, where our DFT code's match a calculation with all the electrons."}, "notes": ["Sites are numbered by element in the order of the structure's list, and are given only where an element's atoms differ by 0.05 e or more.", "A Bader charge is not an oxidation state: in a salt it's usually smaller, and in an alloy it also counts how the atoms share the space.", "Our own script averages the atoms' charges, and gives any maximum of the density on a bond between two like atoms of a non-metal or metalloid to those atoms.", "The values leave out spin–orbit coupling.", "The remaining notes are on the crystal's structure and ground state.", "r²SCAN binds trivalent Yb too weakly, by about 0.6 eV for each Yb atom beyond its usual error, and divalent YbCl₂ by 0.4, in our tests against measurement. It also puts Yb's filled 4f levels too high, which narrows the gap of a compound of divalent Yb or closes it.", "Beside the open 4f shell of trivalent Ce, Eu or Yb, the gap in r²SCAN usually opens at the 4f levels, and was 4 to 8 times too narrow in our tests on five oxides.", "r²SCAN can choose the wrong magnetic order, or give one to a crystal that really has none."], "caution": "The crystal's structure or ground state is in some doubt; see the notes after the results.", "structure": {"cell": {"a": 5.981, "c": 9.756}, "sites": [["Sr", "2b", "1/3", "2/3", 0], ["Yb", "2b", "1/3", "2/3", 0.3707], ["Si", "2a", 0, 0, 0.4464], ["Si", "6c", 0.1737, 0.8263, 0.6804], ["N", "2a", 0, 0, 0.2556], ["N", "6c", 0.154, 0.846, 0.5065], ["N", "6c", 0.4893, 0.5107, 0.7337]], "relaxed_in": "r²SCAN", "starting_structure": "a calculated one from the Materials Project"}, "values": {"mean_charges_e": {"Sr": 1.57, "Yb": 2.07, "Si": 3.15, "N": -2.32}, "charges_of_unlike_sites_e": {"N1": -2.39, "N2": -2.31, "N3": -2.31}, "mean_basin_volumes_Å3": {"Sr": 17.0, "Yb": 11.9, "Si": 3.3, "N": 15.5}}, "ground_state": {"method": "r²SCAN", "program": "our DFT code", "energy_above_hull_meV_per_atom": 0, "magnetic_order": "ferromagnetic", "kind_of_order_is_decided_in_this_method": false}, "notes_on_the_results": {"notes": ["The remaining notes are on the crystal's structure and ground state.", "The magnetic order is undecided, since the lowest states are too close to rank with confidence.", "The gap depends on the order: in r²SCAN and on the same k-points, another state, with opposed spins and no net moment, has a gap that is 0.11 eV wider."]}, "run_times": {"this_property": ["Our DFT code, r²SCAN single point with Bader charges (26 atoms, 144 k-points, spin-polarised): 94 s on 16 vCPUs (AMD EPYC)."]}}